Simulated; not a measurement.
{"material": "amorphous SnO₂", "nominal_atomic_percent": {"O": 66.67, "Sn": 33.33}, "how_its_cells_were_made": "The learned potential PET-MAD-S 1.6 cooled 6 melts of about 99 atoms (starting temperature 3300 to 3500 K) at 72 to 77 K/ps, with its pressure corrected to DFT's, to 45% of their starting temperature, and then to 300 K in a few ps. VASP, in r²SCAN+rVV10 without spin, then relaxed each glass's atoms and volume at 0 K. Springs kept the hot anions from pairing. So fast a quench leaves more disorder than a real glass has, and the composition may really crystallise or unmix.", "cell": "Number 6 of 6. One cell's values scatter about the glass's.", "atoms_in_the_cell": {"O": 66, "Sn": 33}, "structure": {"method": "A learned potential's quench, last relaxed in r²SCAN+rVV10 by our DFT code.", "cubic_cell_side_angstrom": 10.9, "positions_angstrom": {"O": [[8.91, 4.31, 3.62], [4.67, 5.34, 7.73], [8.72, 1.35, 6.28], [6.59, 2.76, 4.24], [4.33, 4.52, 10.23], [2.41, 9.21, 4.35], [4.49, 1.96, 3.09], [9.1, 0.85, 8.88], [6.42, 6.74, 6.5], [1.96, 1.88, 5.56], [10.02, 2.04, 0.64], [0.76, 5.1, 3.6], [0.13, 7.68, 5.05], [7.65, 9.41, 6.74], [4.5, 8.29, 1.28], [9.13, 6.93, 0.03], [7.88, 3.83, 6.45], [7.09, 5.76, 8.8], [2.02, 6.39, 0.02], [0.1, 4.39, 1.03], [1.7, 8.05, 7.36], [4.36, 0.11, 5.18], [4.35, 10.85, 10.52], [2.52, 2.5, 1.36], [10.57, 2.44, 4.67], [4.46, 7.57, 4.13], [10.11, 10.1, 0.19], [4.81, 3.05, 6.52], [2.75, 6.07, 5.36], [1.32, 9.15, 9.99], [9.92, 6.51, 2.47], [9.59, 9.17, 8.43], [10.36, 10.17, 5.35], [2.83, 10.44, 2.01], [0.26, 6.26, 8.92], [1.6, 3.74, 9.51], [4.84, 4.82, 2.11], [6.2, 9.3, 4.4], [6.46, 8.7, 9.34], [0.93, 0.03, 7.55], [3.12, 3.75, 4.26], [8.52, 1.69, 2.72], [9.38, 4.32, 9.01], [3.9, 7.35, 9.49], [8.54, 7.32, 4.83], [7.48, 3.97, 1.11], [6.0, 6.41, 0.1], [5.47, 2.29, 0.61], [2.08, 4.24, 7.08], [4.56, 8.61, 6.94], [9.16, 6.81, 7.21], [2.84, 6.3, 2.29], [1.27, 0.74, 10.47], [6.92, 6.98, 2.61], [10.69, 4.86, 6.04], [9.32, 9.22, 2.93], [0.96, 8.28, 2.0], [7.68, 9.44, 1.07], [3.8, 1.98, 8.87], [6.98, 0.2, 10.3], [5.77, 5.28, 4.54], [6.19, 0.37, 7.78], [10.64, 2.58, 7.58], [5.41, 10.64, 2.08], [6.81, 2.95, 9.08], [0.28, 0.04, 2.54]], "Sn": [[8.61, 2.63, 8.0], [10.88, 10.62, 9.2], [3.92, 1.1, 1.33], [3.94, 2.04, 5.03], [10.0, 5.96, 4.47], [6.38, 4.58, 10.33], [6.55, 7.28, 4.52], [4.07, 6.33, 0.59], [5.51, 1.36, 9.51], [4.26, 9.35, 3.13], [9.19, 0.03, 1.77], [8.5, 2.61, 4.74], [9.5, 8.53, 6.34], [9.32, 3.52, 1.79], [1.89, 7.45, 9.2], [9.05, 6.4, 9.09], [3.48, 3.83, 8.46], [0.08, 1.09, 6.15], [5.53, 7.19, 8.31], [5.96, 3.21, 2.41], [3.88, 5.54, 3.79], [0.33, 4.45, 8.05], [8.48, 7.73, 1.74], [5.81, 9.56, 0.33], [2.9, 7.94, 5.84], [1.32, 3.85, 5.12], [6.06, 4.65, 6.41], [7.78, 10.18, 8.66], [0.91, 6.17, 1.75], [1.21, 10.01, 0.92], [1.02, 2.66, 0.17], [0.36, 9.24, 3.74], [5.78, 10.09, 6.19]]}}, "density": {"method": "The volume that VASP's r²SCAN+rVV10 gave after the learned potential's quench.", "known_error": "It was 4% from the measured density (root mean square) in 45 oxide glasses and dense films.", "g_per_cm3": 6.38}, "thermal_conductivity": {"method": "Calculated by the harmonic theory of Allen and Feldman, in r²SCAN+rVV10 without spin, by our plane-wave PAW DFT code. That relaxed the cell's atoms again at its volume, to 0.003 eV/Å, and found its force constants by perturbation theory, at 500 eV and Γ. They were interpolated to 4×4×4 wavevectors, with the long-ranged forces of the Born charges. A mode's diffusivity sums its couplings to the others by the heat flux, and we gave that sum's delta function a Gaussian's standard deviation of 1.1 meV, which is four spacings of the lower half of the modes. The modes have Bose–Einstein statistics, and the structure is frozen at every temperature. Anharmonicity, the long free paths of sound waves, any electrons' heat and a film's interfaces are left out.", "known_error": "It usually reads low, and it failed its check on films. For about 55 bulk oxide glasses at room temperature, it gave a median 0.8 of the measured value, and 0.65 to 1.1 for eight in ten. About a quarter of those were measured as diffusivities, which we multiplied by our own heat capacities. For 19 oxide and nitride films the median was 0.8 too, but that range was 0.5 to 1.6, and it predicted the changes between one laboratory's films no better than assuming none. In–Zn and In–Ga–Zn oxides read 0.45 to 0.75, and no oxide of Hf or Zr could be checked. Other temperatures are nearly unchecked, and the cold values can be much lower still, as Si₃N₄'s was at 100 K.", "at_300_k_w_per_m_k": 0.744, "along_x_y_and_z_at_300_k_w_per_m_k": [0.754, 0.691, 0.787], "by_temperature_w_per_m_k": {"100 K": 0.399, "150 K": 0.532, "200 K": 0.627, "250 K": 0.696, "300 K": 0.744, "400 K": 0.804, "500 K": 0.837, "600 K": 0.857}}, "dielectric_response": {"method": "Perturbation theory in r²SCAN+rVV10 by our DFT code, on a shifted 2×2×2 mesh, with the ions' part from the harmonic modes at Γ. One soft mode can dominate that part in a cell.", "known_error": "These weren't themselves checked against measurements. In 356 oxide cells both constants were a median 2% above those of a method in VASP, whose static constant erred by about 25% against measured oxides. That one was 1.6 to 1.8 times too high for five of nine films with much La or Zr, and only 0.4 to 0.6 of the four highest measured constants, those of Nb₂O₅, SrTa₂O₆, LaLuO₃ and a bismuth borate.", "electronic_dielectric_constant": 4.3, "static_dielectric_constant": 13.8, "mean_born_charges_e": {"O": -2.05, "Sn": 4.09}}, "run_times": ["r²SCAN+rVV10 relaxation, perturbation theory with a field and Allen–Feldman sums in our DFT code (99 atoms): 686 s on 16 vCPUs (AMD EPYC)."]}